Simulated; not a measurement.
{"material": "amorphous Si₁O₀.₄₄N₁.₀₄ on Ga₂AsP", "family": "amorphous insulators on silicon, germanium and other cubic channels", "design": {"channel": "Ga2AsP", "host": "Si", "guest": "Si", "share": 0.4, "nitrogen": 0.7}, "what": "one periodic stack of amorphous Si₁O₀.₄₄N₁.₀₄ and Ga₂AsP(001), with two interfaces", "formula": "Ga48As20N72O30P20Si63", "method": "A stack is periodic, with two abrupt interfaces on Ga₂AsP(001), and has no native oxide, interlayer, hydrogen or fixed charge. Both of the channel's faces end in Ga. The insulator has just enough extra anions to take the electrons of the faces' cut bonds. The channel is an unstrained, ordered cell of eight atoms, and not a random alloy. The insulator was melted and quenched between the faces by the learned potential PET-MAD, with every mass set to 25 u, under restraints that keep the channel whole, its back bonds free of anions, the anions apart and the film unpolarised. Then r²SCAN relaxed it for up to about eight steps at one k-point, with the channel's inner planes held, and lined up the two sides by the potentials at their atoms. The insulator's edges are medians over 5 cells of the glass alone, which PET-MAD quenched and r²SCAN relaxed. They are from PBE0 with 1/ε∞ of exact exchange, in one snapshot of PET-MAD's zero-point and 300 K vibrations. The channel's edges are HSE06's at r²SCAN's lattice, with the valence edge raised as spin–orbit coupling raises r²SCAN's. The code is our DFT code, but for the channel's lattice and spin–orbit shift and the glass's ε∞, which are VASP's.", "check_against_measurements": {"summary": "This method failed its check, against internal photoemission from one group on 12 channels and photoemission from seven groups on silicon. Between channels, a change in the insulator's conduction edge over the channel's valence edge was 0.68 eV off (root mean square), where 0.5 was allowed and predicting no change gives 0.70. A change of insulator was 0.69 eV off for electrons, against 0.64, and 0.87 for holes, against 0.92. Without silica, both were about twice as far off as predicting no change. Against internal photoemission, the conduction edges of insulators other than silica lay 0.5 eV too low on silicon, on average, and 0.5 eV too high on germanium. Barriers for holes were 0.7 eV too high on average, and Al₂O₃'s and HfO₂'s on silicon 0.9 to 2.3 eV too high. Nine of the alloy channels weren't compared, SiGe among them. The channel's gap, which the barrier for electrons subtracts, is unchecked, as are the density, the permittivity and the bonds.", "properties": {}}, "caveats": ["The potential feels no long-range field, and it sets where the ions near the interface end up, and so the interface's dipole. Melting eight pairs again in r²SCAN moved their mean barriers by up to 0.7 eV, and the standard errors leave that out.", "A stack has a gap if r²SCAN gives it over 0.3 eV at its one k-point. The others are averaged in, and the mean is unsound if they are the majority.", "By our own rule, a cell is partly crystallised if its cations' strongest Bragg peak is over half a perfect crystal's. Glassy ones have 0.15 to 0.4 of it, and some lie between.", "The hybrid's gaps of these glasses can miss those of real films by about 2 eV either way. Silica's is 9.9 eV against a measured 8.9 (Afanas'ev and Stesmans, 2000)."], "this_stack": {"electron_barrier_ev": 2.693, "hole_barrier_ev": 1.28, "r2scan_gap_at_one_k_point_ev": 0.02}, "mean_of_all_stacks": {"electron_barrier_ev": 2.354, "hole_barrier_ev": 1.619, "percent_with_a_gap": 60.0}, "partly_crystallised": false, "strongest_bragg_peak_of_the_cations": 0.263, "mean_atom_of_the_channel_faces": {"bonds_to_insulator_anions": 1.75, "bonds_to_insulator_cations": 0.188, "bonds_along_the_face": 0.0, "share_with_under_four_bonds": 0.312}, "largest_force_left_ev_angstrom": 0.109, "quench_ps": 13.8, "structure_from_learned_potential": {"lattice_angstrom": [[11.115, 0.0, 0.0], [0.0, 11.115, 0.0], [0.0, 0.0, 32.66]], "sites_fractional": [["Ga", 0.0133, 0.9846, 0.4314], ["Ga", 0.223, 0.2357, 0.4254], ["Ga", 0.0323, 0.5216, 0.4261], ["Ga", 0.2163, 0.7655, 0.4382], ["Ga", 0.5543, 0.0327, 0.4118], ["Ga", 0.786, 0.2092, 0.432], ["Ga", 0.5197, 0.5045, 0.4091], ["Ga", 0.7951, 0.7818, 0.4287], ["P", 0.128, 0.3781, 0.3815], ["As", 0.3792, 0.131, 0.3848], ["P", 0.1313, 0.8745, 0.3834], ["As", 0.366, 0.6369, 0.3868], ["P", 0.6469, 0.3611, 0.3831], ["As", 0.8932, 0.1094, 0.3804], ["P", 0.64, 0.8672, 0.3829], ["As", 0.8818, 0.6274, 0.3837], ["Ga", 0.0066, 0.253, 0.3401], ["Ga", 0.2492, 0.0016, 0.3417], ["Ga", 0.008, 0.7504, 0.3411], ["Ga", 0.2497, 0.5061, 0.341], ["Ga", 0.5104, 0.255, 0.3404], ["Ga", 0.749, 0.0015, 0.3391], ["Ga", 0.5027, 0.7469, 0.3414], ["Ga", 0.75, 0.5032, 0.341], ["P", 0.125, 0.125, 0.2978], ["As", 0.375, 0.375, 0.2978], ["P", 0.125, 0.625, 0.2978], ["As", 0.375, 0.875, 0.2978], ["P", 0.625, 0.125, 0.2978], ["As", 0.875, 0.375, 0.2978], ["P", 0.625, 0.625, 0.2978], ["As", 0.875, 0.875, 0.2978], ["Ga", 0.0044, 0.0, 0.2552], ["Ga", 0.2456, 0.25, 0.2552], ["Ga", 0.0044, 0.5, 0.2552], ["Ga", 0.2456, 0.75, 0.2552], ["Ga", 0.5044, 0.0, 0.2552], ["Ga", 0.7456, 0.25, 0.2552], ["Ga", 0.5044, 0.5, 0.2552], ["Ga", 0.7456, 0.75, 0.2552], ["P", 0.125, 0.375, 0.2127], ["As", 0.375, 0.125, 0.2127], ["P", 0.125, 0.875, 0.2127], ["As", 0.375, 0.625, 0.2127], ["P", 0.625, 0.375, 0.2127], ["As", 0.875, 0.125, 0.2127], ["P", 0.625, 0.875, 0.2127], ["As", 0.875, 0.625, 0.2127], ["Ga", 0.0044, 0.25, 0.1702], ["Ga", 0.2456, 0.0, 0.1702], ["Ga", 0.0044, 0.75, 0.1702], ["Ga", 0.2456, 0.5, 0.1702], ["Ga", 0.5044, 0.25, 0.1702], ["Ga", 0.7456, 0.0, 0.1702], ["Ga", 0.5044, 0.75, 0.1702], ["Ga", 0.7456, 0.5, 0.1702], ["P", 0.125, 0.125, 0.1276], ["As", 0.375, 0.375, 0.1276], ["P", 0.125, 0.625, 0.1276], ["As", 0.375, 0.875, 0.1276], ["P", 0.625, 0.125, 0.1276], ["As", 0.875, 0.375, 0.1276], ["P", 0.625, 0.625, 0.1276], ["As", 0.875, 0.875, 0.1276], ["Ga", 0.0033, 0.9975, 0.0853], ["Ga", 0.2464, 0.252, 0.0871], ["Ga", 0.0128, 0.4973, 0.0857], ["Ga", 0.2488, 0.7432, 0.0803], ["Ga", 0.4985, 0.0061, 0.0865], ["Ga", 0.7463, 0.2529, 0.0855], ["Ga", 0.5058, 0.5098, 0.08], ["Ga", 0.742, 0.7496, 0.0852], ["P", 0.1511, 0.3871, 0.0437], ["As", 0.3797, 0.1412, 0.0445], ["P", 0.1133, 0.8727, 0.0395], ["As", 0.3859, 0.6373, 0.0308], ["P", 0.6374, 0.3777, 0.0401], ["As", 0.887, 0.1329, 0.0431], ["P", 0.615, 0.8797, 0.0439], ["As", 0.8724, 0.6146, 0.0456], ["Ga", 0.0284, 0.2646, 0.0057], ["Ga", 0.2464, 0.0118, 0.008], ["Ga", 0.9863, 0.7362, 0.9995], ["Ga", 0.2962, 0.4744, 0.9868], ["Ga", 0.5113, 0.2615, 0.9966], ["Ga", 0.7083, 0.0443, 0.0168], ["Ga", 0.4737, 0.8234, 0.9891], ["Ga", 0.7909, 0.4636, 0.9963], ["N", 0.5792, 0.0059, 0.5197], ["Si", 0.4401, 0.3392, 0.8309], ["Si", 0.4458, 0.6195, 0.6193], ["O", 0.5519, 0.1044, 0.7259], ["N", 0.5573, 0.1547, 0.8991], ["O", 0.9812, 0.0085, 0.8245], ["Si", 0.0655, 0.6025, 0.5008], ["N", 0.2311, 0.1317, 0.6088], ["O", 0.2443, 0.8657, 0.4827], ["N", 0.6275, 0.6716, 0.7033], ["O", 0.7411, 0.5515, 0.9511], ["N", 0.5746, 0.3009, 0.6657], ["N", 0.4273, 0.7786, 0.7031], ["Si", 0.4866, 0.0115, 0.564], ["Si", 0.5847, 0.8196, 0.7088], ["Si", 0.4792, 0.6281, 0.7069], ["Si", 0.707, 0.9683, 0.5487], ["Si", 0.1356, 0.556, 0.6676], ["O", 0.1002, 0.9675, 0.5818], ["Si", 0.8726, 0.7937, 0.5027], ["Si", 0.4844, 0.0105, 0.7596], ["N", 0.7763, 0.749, 0.8963], ["N", 0.9802, 0.4868, 0.4817], ["Si", 0.9681, 0.9898, 0.722], ["N", 0.455, 0.1624, 0.5751], ["O", 0.5982, 0.5769, 0.4487], ["Si", 0.0155, 0.5139, 0.8521], ["Si", 0.6133, 0.8863, 0.8074], ["N", 0.7181, 0.2665, 0.8331], ["Si", 0.2447, 0.3158, 0.6845], ["N", 0.9901, 0.6045, 0.6745], ["N", 0.812, 0.7135, 0.6389], ["N", 0.4148, 0.1039, 0.6546], ["O", 0.7162, 0.987, 0.8239], ["Si", 0.2391, 0.6128, 0.9117], ["O", 0.9856, 0.7131, 0.5207], ["Si", 0.2275, 0.6103, 0.5758], ["N", 0.1313, 0.6338, 0.4544], ["N", 0.4274, 0.375, 0.9631], ["N", 0.927, 0.1243, 0.6956], ["N", 0.1852, 0.2135, 0.7814], ["Si", 0.8224, 0.667, 0.9388], ["N", 0.173, 0.5182, 0.9487], ["Si", 0.6782, 0.5881, 0.4894], ["N", 0.6146, 0.9684, 0.592], ["Si", 0.2805, 0.902, 0.926], ["Si", 0.3662, 0.2003, 0.6144], ["Si", 0.4058, 0.1208, 0.8894], ["N", 0.1013, 0.9925, 0.7501], ["N", 0.4504, 0.5362, 0.6647], ["N", 0.1465, 0.6045, 0.8671], ["O", 0.6446, 0.7569, 0.8294], ["Si", 0.084, 0.2112, 0.4853], ["Si", 0.8279, 0.8556, 0.659], ["N", 0.5307, 0.3509, 0.7868], ["Si", 0.6933, 0.3618, 0.5447], ["Si", 0.0291, 0.7228, 0.7038], ["Si", 0.4421, 0.2494, 0.5331], ["O", 0.4258, 0.1664, 0.4912], ["Si", 0.6461, 0.2729, 0.8769], ["N", 0.2316, 0.9996, 0.8263], ["N", 0.3413, 0.9182, 0.9733], ["O", 0.0258, 0.2023, 0.9149], ["O", 0.1401, 0.1468, 0.9811], ["Si", 0.104, 0.9494, 0.8038], ["N", 0.3809, 0.568, 0.9098], ["Si", 0.9148, 0.3283, 0.6027], ["O", 0.154, 0.986, 0.9242], ["N", 0.323, 0.4103, 0.8028], ["Si", 0.0224, 0.4997, 0.9433], ["Si", 0.4397, 0.596, 0.5262], ["N", 0.594, 0.2704, 0.5206], ["Si", 0.3036, 0.8236, 0.5257], ["N", 0.7642, 0.2498, 0.9149], ["Si", 0.0999, 0.115, 0.5828], ["Si", 0.5494, 0.1452, 0.6766], ["N", 0.1688, 0.5329, 0.534], ["N", 0.9503, 0.8593, 0.6939], ["N", 0.7439, 0.4573, 0.5066], ["O", 0.1807, 0.5678, 0.6199], ["O", 0.4447, 0.5566, 0.7481], ["Si", 0.8841, 0.5652, 0.6405], ["N", 0.5864, 0.8895, 0.755], ["N", 0.9686, 0.6423, 0.9509], ["O", 0.7971, 0.7907, 0.9688], ["N", 0.3533, 0.9323, 0.5611], ["O", 0.5727, 0.8234, 0.9439], ["Si", 0.4461, 0.4406, 0.9166], ["N", 0.9042, 0.8853, 0.4602], ["N", 0.3436, 0.0706, 0.7586], ["N", 0.3831, 0.5734, 0.5744], ["Si", 0.9135, 0.3054, 0.9186], ["N", 0.4834, 0.9702, 0.8136], ["N", 0.6775, 0.8884, 0.6747], ["Si", 0.2947, 0.1263, 0.8063], ["N", 0.6224, 0.1379, 0.9809], ["Si", 0.6679, 0.0048, 0.6399], ["Si", 0.4146, 0.4169, 0.759], ["Si", 0.1781, 0.357, 0.799], ["Si", 0.6741, 0.2993, 0.7873], ["N", 0.2108, 0.7617, 0.5646], ["N", 0.151, 0.4257, 0.691], ["N", 0.1905, 0.3206, 0.4782], ["N", 0.2425, 0.9144, 0.6481], ["N", 0.3354, 0.3304, 0.6389], ["N", 0.3749, 0.3433, 0.7158], ["Si", 0.5746, 0.1373, 0.4918], ["N", 0.1817, 0.7012, 0.6917], ["Si", 0.881, 0.3963, 0.5017], ["N", 0.9661, 0.4413, 0.897], ["Si", 0.2025, 0.1108, 0.7407], ["Si", 0.2029, 0.7178, 0.838], ["N", 0.0969, 0.7947, 0.8122], ["N", 0.3819, 0.1969, 0.842], ["Si", 0.8964, 0.1796, 0.5288], ["N", 0.8521, 0.3141, 0.5509], ["Si", 0.1497, 0.1319, 0.9305], ["N", 0.05, 0.1618, 0.5337], ["Si", 0.8307, 0.1598, 0.7345], ["O", 0.8009, 0.0811, 0.5411], ["O", 0.74, 0.9934, 0.9271], ["O", 0.9941, 0.6844, 0.7508], ["Si", 0.2986, 0.7853, 0.6727], ["Si", 0.6731, 0.1257, 0.9325], ["N", 0.7537, 0.2769, 0.7456], ["N", 0.9933, 0.19, 0.6101], ["Si", 0.9678, 0.7196, 0.7975], ["N", 0.3778, 0.9664, 0.89], ["O", 0.2356, 0.7627, 0.9197], ["Si", 0.8505, 0.9675, 0.8052], ["N", 0.8261, 0.9971, 0.6328], ["N", 0.8533, 0.0252, 0.757], ["O", 0.6448, 0.3922, 0.5902], ["O", 0.4046, 0.7289, 0.5102], ["Si", 0.6809, 0.6428, 0.6539], ["O", 0.3784, 0.4974, 0.4939], ["N", 0.111, 0.1174, 0.4467], ["Si", 0.2576, 0.4229, 0.5103], ["O", 0.3555, 0.7291, 0.6305], ["O", 0.7979, 0.8572, 0.5408], ["N", 0.5213, 0.3805, 0.8753], ["N", 0.6468, 0.1257, 0.4474], ["O", 0.5833, 0.5955, 0.5279], ["O", 0.3297, 0.3355, 0.5437], ["O", 0.5829, 0.6667, 0.6169], ["N", 0.0587, 0.4163, 0.8164], ["N", 0.8537, 0.8159, 0.8058], ["N", 0.7426, 0.5024, 0.655], ["Si", 0.2642, 0.0644, 0.656], ["Si", 0.7085, 0.8507, 0.9316], ["Si", 0.3611, 0.9117, 0.8403], ["N", 0.9008, 0.2488, 0.4792], ["Si", 0.6922, 0.3657, 0.6389], ["Si", 0.4455, 0.384, 0.6706], ["O", 0.2851, 0.1775, 0.9159], ["N", 0.1996, 0.1609, 0.692], ["N", 0.9077, 0.6188, 0.8334], ["N", 0.8044, 0.2642, 0.6351], ["Si", 0.8882, 0.1356, 0.6442], ["N", 0.3394, 0.765, 0.8376], ["Si", 0.2267, 0.8939, 0.5932], ["N", 0.9435, 0.4718, 0.6059], ["N", 0.7687, 0.7038, 0.4796], ["N", 0.9394, 0.375, 0.9693], ["Si", 0.7877, 0.7273, 0.844]]}, "structure_after_r2scan": {"lattice_angstrom": [[11.115, 0.0, 0.0], [0.0, 11.115, 0.0], [0.0, 0.0, 32.66]], "sites_fractional": [["Ga", 0.0055, 0.9802, 0.4331], ["Ga", 0.2143, 0.2306, 0.4275], ["Ga", 0.0243, 0.5134, 0.4263], ["Ga", 0.2047, 0.7615, 0.4392], ["Ga", 0.545, 0.0263, 0.4127], ["Ga", 0.7717, 0.2089, 0.4323], ["Ga", 0.5094, 0.4976, 0.4104], ["Ga", 0.7853, 0.7758, 0.4285], ["P", 0.1241, 0.3743, 0.382], ["As", 0.3714, 0.1274, 0.3857], ["P", 0.1243, 0.8723, 0.3833], ["As", 0.3594, 0.6342, 0.3872], ["P", 0.6412, 0.3587, 0.3834], ["As", 0.8857, 0.1094, 0.3812], ["P", 0.635, 0.8648, 0.3828], ["As", 0.8767, 0.6234, 0.3839], ["Ga", 0.0039, 0.2497, 0.3405], ["Ga", 0.2451, 0.9993, 0.3418], ["Ga", 0.0039, 0.7466, 0.3412], ["Ga", 0.2451, 0.5029, 0.3411], ["Ga", 0.5059, 0.2495, 0.341], ["Ga", 0.7457, 0.9991, 0.3395], ["Ga", 0.4994, 0.7443, 0.3418], ["Ga", 0.7464, 0.5005, 0.3412], ["P", 0.125, 0.125, 0.2978], ["As", 0.375, 0.375, 0.2978], ["P", 0.125, 0.625, 0.2978], ["As", 0.375, 0.875, 0.2978], ["P", 0.625, 0.125, 0.2978], ["As", 0.875, 0.375, 0.2978], ["P", 0.625, 0.625, 0.2978], ["As", 0.875, 0.875, 0.2978], ["Ga", 0.0044, 0.0, 0.2552], ["Ga", 0.2456, 0.25, 0.2552], ["Ga", 0.0044, 0.5, 0.2552], ["Ga", 0.2456, 0.75, 0.2552], ["Ga", 0.5044, 0.0, 0.2552], ["Ga", 0.7456, 0.25, 0.2552], ["Ga", 0.5044, 0.5, 0.2552], ["Ga", 0.7456, 0.75, 0.2552], ["P", 0.125, 0.375, 0.2127], ["As", 0.375, 0.125, 0.2127], ["P", 0.125, 0.875, 0.2127], ["As", 0.375, 0.625, 0.2127], ["P", 0.625, 0.375, 0.2127], ["As", 0.875, 0.125, 0.2127], ["P", 0.625, 0.875, 0.2127], ["As", 0.875, 0.625, 0.2127], ["Ga", 0.0044, 0.25, 0.1702], ["Ga", 0.2456, 0.0, 0.1702], ["Ga", 0.0044, 0.75, 0.1702], ["Ga", 0.2456, 0.5, 0.1702], ["Ga", 0.5044, 0.25, 0.1702], ["Ga", 0.7456, 0.0, 0.1702], ["Ga", 0.5044, 0.75, 0.1702], ["Ga", 0.7456, 0.5, 0.1702], ["P", 0.125, 0.125, 0.1276], ["As", 0.375, 0.375, 0.1276], ["P", 0.125, 0.625, 0.1276], ["As", 0.375, 0.875, 0.1276], ["P", 0.625, 0.125, 0.1276], ["As", 0.875, 0.375, 0.1276], ["P", 0.625, 0.625, 0.1276], ["As", 0.875, 0.875, 0.1276], ["Ga", 0.0021, 0.9977, 0.0855], ["Ga", 0.245, 0.2521, 0.0872], ["Ga", 0.0108, 0.4994, 0.0855], ["Ga", 0.2467, 0.7428, 0.0802], ["Ga", 0.4979, 0.0067, 0.0864], ["Ga", 0.7442, 0.253, 0.0854], ["Ga", 0.5039, 0.5105, 0.0803], ["Ga", 0.7406, 0.7499, 0.085], ["P", 0.1456, 0.3848, 0.0438], ["As", 0.3755, 0.1392, 0.0444], ["P", 0.1075, 0.8696, 0.0398], ["As", 0.3812, 0.6342, 0.0309], ["P", 0.6306, 0.3762, 0.0409], ["As", 0.8816, 0.1299, 0.0431], ["P", 0.6112, 0.8772, 0.0438], ["As", 0.8676, 0.6126, 0.0452], ["Ga", 0.0198, 0.2625, 0.0064], ["Ga", 0.2389, 0.0099, 0.009], ["Ga", 0.9792, 0.7345, 0.9983], ["Ga", 0.2839, 0.4683, 0.9882], ["Ga", 0.504, 0.2604, 0.9969], ["Ga", 0.704, 0.0409, 0.0158], ["Ga", 0.4659, 0.8216, 0.9902], ["Ga", 0.7813, 0.461, 0.9968], ["N", 0.5595, 0.004, 0.5195], ["Si", 0.4223, 0.3324, 0.8313], ["Si", 0.4247, 0.617, 0.6198], ["O", 0.5272, 0.0964, 0.726], ["N", 0.5427, 0.1486, 0.9], ["O", 0.9587, 0.0009, 0.8256], ["Si", 0.0475, 0.6002, 0.5009], ["N", 0.2095, 0.1261, 0.6092], ["O", 0.2241, 0.8648, 0.4832], ["N", 0.605, 0.6658, 0.7043], ["O", 0.728, 0.5481, 0.9519], ["N", 0.5503, 0.2947, 0.6662], ["N", 0.4053, 0.7746, 0.7039], ["Si", 0.4666, 0.0089, 0.564], ["Si", 0.5635, 0.8144, 0.7098], ["Si", 0.4565, 0.6236, 0.7076], ["Si", 0.6871, 0.9662, 0.5485], ["Si", 0.1146, 0.5543, 0.6674], ["O", 0.0783, 0.9625, 0.5822], ["Si", 0.857, 0.7919, 0.5032], ["Si", 0.4618, 0.003, 0.7607], ["N", 0.7612, 0.7455, 0.8968], ["N", 0.9618, 0.485, 0.4817], ["Si", 0.9459, 0.9844, 0.7232], ["N", 0.4336, 0.1591, 0.575], ["O", 0.588, 0.5756, 0.4483], ["Si", 0.997, 0.5101, 0.8534], ["Si", 0.5913, 0.8788, 0.8084], ["N", 0.6956, 0.2564, 0.8318], ["Si", 0.2222, 0.3087, 0.6848], ["N", 0.9685, 0.5978, 0.6755], ["N", 0.7914, 0.707, 0.6405], ["N", 0.3919, 0.098, 0.6546], ["O", 0.6942, 0.9782, 0.8255], ["Si", 0.2227, 0.6082, 0.9128], ["O", 0.9688, 0.7104, 0.5212], ["Si", 0.2077, 0.6083, 0.576], ["N", 0.1148, 0.6323, 0.4546], ["N", 0.4181, 0.3738, 0.9639], ["N", 0.9056, 0.1182, 0.6964], ["N", 0.166, 0.2081, 0.7828], ["Si", 0.8089, 0.6634, 0.9392], ["N", 0.1594, 0.5142, 0.9506], ["Si", 0.6623, 0.5872, 0.4902], ["N", 0.5949, 0.9662, 0.5918], ["Si", 0.2683, 0.8962, 0.9282], ["Si", 0.3448, 0.1953, 0.6146], ["Si", 0.3908, 0.1143, 0.89], ["N", 0.0789, 0.9875, 0.7513], ["N", 0.4277, 0.5328, 0.6651], ["N", 0.1263, 0.6008, 0.8687], ["O", 0.6247, 0.7492, 0.8301], ["Si", 0.0636, 0.2116, 0.4853], ["Si", 0.8053, 0.85, 0.6602], ["N", 0.5095, 0.3466, 0.7864], ["Si", 0.6742, 0.3586, 0.5454], ["Si", 0.0063, 0.7175, 0.705], ["Si", 0.4235, 0.2468, 0.5331], ["O", 0.4083, 0.1654, 0.4906], ["Si", 0.6297, 0.2655, 0.8766], ["N", 0.2103, 0.9933, 0.8276], ["N", 0.3334, 0.9154, 0.9747], ["O", 0.0123, 0.1961, 0.9168], ["O", 0.1323, 0.1458, 0.9826], ["Si", 0.0824, 0.9438, 0.805], ["N", 0.362, 0.5585, 0.908], ["Si", 0.8926, 0.3209, 0.6035], ["O", 0.1412, 0.9802, 0.9275], ["N", 0.3027, 0.4036, 0.8044], ["Si", 0.0091, 0.4944, 0.9441], ["Si", 0.4206, 0.5946, 0.5264], ["N", 0.5753, 0.2685, 0.5206], ["Si", 0.2832, 0.8219, 0.5264], ["N", 0.7504, 0.2453, 0.914], ["Si", 0.0787, 0.1099, 0.583], ["Si", 0.5259, 0.1382, 0.6772], ["N", 0.1506, 0.5308, 0.534], ["N", 0.9276, 0.8536, 0.695], ["N", 0.7265, 0.4562, 0.5081], ["O", 0.1582, 0.5636, 0.6197], ["O", 0.4196, 0.553, 0.7486], ["Si", 0.8605, 0.5585, 0.642], ["N", 0.5669, 0.8837, 0.7557], ["N", 0.9554, 0.6377, 0.9506], ["O", 0.7852, 0.7873, 0.9691], ["N", 0.333, 0.93, 0.5615], ["O", 0.5608, 0.8203, 0.9442], ["Si", 0.4315, 0.4348, 0.9166], ["N", 0.8945, 0.8795, 0.46], ["N", 0.3211, 0.0632, 0.7592], ["N", 0.3636, 0.5715, 0.5746], ["Si", 0.8997, 0.3001, 0.9195], ["N", 0.4599, 0.9607, 0.8139], ["N", 0.6535, 0.882, 0.6745], ["Si", 0.2753, 0.1192, 0.8075], ["N", 0.615, 0.1369, 0.9817], ["Si", 0.6463, 1.0, 0.6402], ["Si", 0.3916, 0.4134, 0.7603], ["Si", 0.1577, 0.3503, 0.8012], ["Si", 0.6511, 0.2911, 0.7864], ["N", 0.1912, 0.7591, 0.5651], ["N", 0.1298, 0.4228, 0.6916], ["N", 0.1712, 0.3209, 0.4784], ["N", 0.2193, 0.9095, 0.6488], ["N", 0.3125, 0.3249, 0.6396], ["N", 0.3489, 0.3432, 0.7162], ["Si", 0.5576, 0.136, 0.4917], ["N", 0.1593, 0.6959, 0.6915], ["Si", 0.8635, 0.3946, 0.5024], ["N", 0.9524, 0.4353, 0.898], ["Si", 0.1802, 0.1053, 0.7419], ["Si", 0.181, 0.7131, 0.8392], ["N", 0.076, 0.7885, 0.8125], ["N", 0.3657, 0.1897, 0.8424], ["Si", 0.8786, 0.1765, 0.5296], ["N", 0.8328, 0.3108, 0.5516], ["Si", 0.1372, 0.1267, 0.9322], ["N", 0.0321, 0.1585, 0.5339], ["Si", 0.8105, 0.1554, 0.7355], ["O", 0.7791, 0.0804, 0.5402], ["O", 0.7288, 0.9901, 0.9283], ["O", 0.9728, 0.6769, 0.7515], ["Si", 0.2775, 0.7817, 0.6734], ["Si", 0.6603, 0.1221, 0.933], ["N", 0.7294, 0.2715, 0.7443], ["N", 0.9703, 0.1831, 0.6102], ["Si", 0.9468, 0.7131, 0.7983], ["N", 0.3607, 0.9605, 0.8909], ["O", 0.2229, 0.7564, 0.9229], ["Si", 0.8278, 0.9611, 0.8062], ["N", 0.8043, 0.9915, 0.6339], ["N", 0.8313, 0.0213, 0.7583], ["O", 0.6241, 0.3864, 0.5908], ["O", 0.3829, 0.7266, 0.5101], ["Si", 0.6585, 0.6384, 0.655], ["O", 0.3606, 0.4966, 0.4936], ["N", 0.0977, 0.116, 0.4474], ["Si", 0.2403, 0.4214, 0.5105], ["O", 0.3334, 0.7255, 0.6312], ["O", 0.781, 0.8573, 0.5406], ["N", 0.5056, 0.373, 0.8753], ["N", 0.6335, 0.1243, 0.4477], ["O", 0.5642, 0.5954, 0.5275], ["O", 0.313, 0.3347, 0.5436], ["O", 0.562, 0.6638, 0.6177], ["N", 0.0387, 0.415, 0.8166], ["N", 0.8321, 0.8094, 0.8056], ["N", 0.7192, 0.4966, 0.6551], ["Si", 0.2412, 0.0598, 0.6565], ["Si", 0.6967, 0.8474, 0.9321], ["Si", 0.3393, 0.9052, 0.8418], ["N", 0.8879, 0.2466, 0.4798], ["Si", 0.6686, 0.3586, 0.6398], ["Si", 0.4223, 0.3805, 0.6709], ["O", 0.2713, 0.1723, 0.9164], ["N", 0.1766, 0.1562, 0.693], ["N", 0.8877, 0.6135, 0.8344], ["N", 0.7821, 0.2585, 0.6357], ["Si", 0.8659, 0.13, 0.6452], ["N", 0.3176, 0.7588, 0.8389], ["Si", 0.2062, 0.8913, 0.5937], ["N", 0.9226, 0.4645, 0.6081], ["N", 0.7534, 0.7027, 0.48], ["N", 0.9269, 0.3701, 0.9701], ["Si", 0.7682, 0.722, 0.8445]]}, "definitions": "The barrier for holes is the channel's valence edge less the insulator's, and that for electrons is the insulator's conduction edge less the channel's. By our own rule, the glass's valence edge passes over one filled level for every 20 anions, which in oxides usually puts it 0.2 to 0.7 eV under the highest, and with nitrogen can put it further. Its conduction edge passes over up to as many empty levels that are spread over fewer than ten atoms.", "run_times": ["r²SCAN and HSE06 on the channel's crystal in our DFT code (8 atoms): 49 s on 16 vCPUs (AMD EPYC).", "melt, quench and vibrations of the glass with PET-MAD, 6 runs (129 atoms): 2,822 to 3,154 s each on 4 vCPUs (AMD EPYC).", "r²SCAN relaxation of the glass in our DFT code, 5 runs (129 atoms): 83 to 142 s each on 16 vCPUs (AMD EPYC, Intel Xeon).", "levels of the glass in our DFT code, once with HSE06 and twice with dielectric-dependent PBE0, 5 runs (129 atoms): 141 to 441 s each on 16 vCPUs (AMD EPYC, Intel Xeon).", "r²SCAN relaxation of the glass in our DFT code, with no result: 363 s on 16 vCPUs (Intel Xeon).", "melt and quench of the insulator on the channel with PET-MAD, 10 runs (253 atoms): 692 to 1,811 s each on 16 vCPUs (AMD EPYC, Intel Xeon).", "r²SCAN relaxation of the stack in our DFT code, 10 runs (253 atoms): 152 to 381 s each on 16 vCPUs (AMD EPYC, Intel Xeon)."]}